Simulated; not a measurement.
{"formula": "Ru3Al2Si3", "space_group": "P-1", "property": "point defect", "of": {"defect": "V on Ru's site", "site": ["Ru", "2i", 0.0399, 0.2886, 0.4217]}, "method": {"name": "r²SCAN supercell at one k-point, searched from several starting structures in PBEsol, corrected for its size, and set against HSE06's band edges", "program": "VASP 6.6.1, with our DFT code for the band edges and the permittivity, and pydefect 0.10.1 for the correction", "known_error": "Twenty-nine levels of Ti to Cu, nearly all in tetrahedral semiconductors, were 0.2 eV from measured ones on average, but both in gaps of over 3.5 eV were 0.8 too high; formation energies were 0.5 eV off for Schottky and Frenkel pairs, nearly all in halides, and a like calculation of neutral oxygen vacancies was 0.8 eV off."}, "notes": ["Charges from +3 to −3 were calculated, in a supercell of 80 atoms whose images lie 10.5 Å apart. There, at one mean-value k-point, away from Γ, VASP relaxed 39 defect structures with PBEsol, and then, with r²SCAN, the best at each charge that the defect held. A relaxation stops, often at its first step in the second functional, once it is predicted to gain under 4 meV more in the first or 8 meV in the second, and that gain is counted. One that runs out of steps may have up to 50 meV left. The size correction (after Kumagai and Oba) uses a static permittivity of 35 to 43 by axis, from our DFT code's perturbation theory with r²SCAN. That functional gives this crystal a direct gap of only 0.19 eV, so the permittivity is a rough one, from a coarse k-mesh that avoids the points of high symmetry. Of three sites it is on the one that is lowest at a charge of +3, by 0.18 and 0.92 eV in PBEsol. Its other charges were started only there, and on another site its levels may differ.", "Only the nearest neighbours are listed, so longer bonds may be left out.", "The remaining notes are on the crystal's structure and ground state.", "In an intermetallic compound, boride, carbide or silicide of a transition metal, the gap in r²SCAN can be too wide as well as too narrow."], "caution": "Some of these results are doubtful; see the notes after them.", "values": {"host_band_gap_eV": 0.6, "stable_charges": [-1, -2, -3], "further_charges_may_be_stable": true, "transition_levels": [{"charges": "-1/-2", "above_valence_band_eV": null, "below_conduction_band_eV": null}, {"charges": "-2/-3", "above_valence_band_eV": 0.32, "below_conduction_band_eV": 0.28}], "formation_energy_with_fermi_level_at_valence_band_top_eV": {"-1": null, "-2": 1.17, "-3": 1.49}, "formation_energy_with_fermi_level_in_mid_gap_eV": 0.57, "growth_for_these_energies": {"favours_the_defect": "most", "chemical_potentials_from_elements_at_0_K_eV": {"V": -0.82, "Ru": -1.24}, "in_equilibrium_with": ["solid RuAl₂ from the Materials Project", "solid VSi₂ from the Materials Project", "solid V₅Si₃ from the Materials Project"]}, "unpaired_electrons": {"-2": 1, "-3": 0}, "capture_of_a_carrier": {"charge_before": -3, "captures": "hole", "zero_phonon_line_eV": 0.32, "relaxation_energy_eV": 0.11, "mean_phonon_energy_meV": null, "huang_rhys_factor": null, "classical_barrier_to_nonradiative_capture_eV": null, "emission_peak_if_radiative_eV": 0.21, "emission_width_at_300_K_eV": 0.18}}, "structure": {"cell": {"a": 4.756, "b": 6.635, "c": 7.817, "alpha": 102.7, "beta": 106.35, "gamma": 100.59}, "sites": [["Ru", "2i", 0.0399, 0.2886, 0.4217], ["Ru", "2i", 0.1372, 0.32, 0.0571], ["Ru", "2i", 0.3683, 0.0269, 0.2343], ["Al", "2i", 0.048, 0.643, 0.2681], ["Al", "2i", 0.4219, 0.6749, 0.0592], ["Si", "2i", 0.1891, 0.9771, 0.8884], ["Si", "2i", 0.2657, 0.0253, 0.5227], ["Si", "2i", 0.4589, 0.5848, 0.6484]], "relaxed_in": "r²SCAN", "starting_structure": "a guess, made by putting other elements into another crystal's structure, and relaxing or resizing it with learned potentials"}, "ground_state": {"method": "r²SCAN", "program": "our DFT code", "energy_above_hull_meV_per_atom": 0, "magnetic_order": "none"}, "notes_on_the_results": {"notes": ["Aligned by the mean electrostatic potential, HSE06's valence-band top lies 0.27 eV below r²SCAN's, and its conduction-band bottom 0.13 eV above r²SCAN's, whose gap is 0.21 eV with the supercell's settings. Unless it is said below, a deep level stays put while those edges move, so its depth changes by that edge's shift.", "The level (−1/−2) isn't given: a further hole may well be held like the one before it, but this method can't show how deeply. It isn't known whether the defect can turn positive.", "At a charge of −2, with one unpaired electron and 52% of the atoms' spin on one V, it has 6 Si at 2.35 to 2.58 Å and 2 Al at 2.56 to 2.78 Å, where Ru had 6 Si at 2.38 to 2.63 Å and 2 Al at 2.53 to 2.87 Å. At a charge of −3, it has 6 Si at 2.35 to 2.55 Å and 2 Al at 2.55 to 2.77 Å, where Ru had 6 Si at 2.38 to 2.63 Å and 2 Al at 2.53 to 2.87 Å.", "At a charge of −3 the defect can capture a hole from the valence-band top, which frees 0.32 eV. The atoms then move, by 1.0 amu^½ Å in mass-weighted distance, and give 0.11 eV to phonons, so the emission peaks at 0.21 eV. Of that relaxation, 0.04 eV is the correction for the cell's size, mostly for the ions' polarisation beyond it. The motion and its forces are only those within the cell. They relax too little within the cell for the phonons' energy to be told from noise, but by a classical estimate the band is 0.18 eV wide at half its height at 300 K. As it came, that energy is 32 meV, for a Huang–Rhys factor of 3.4, which is only for information. The two states' parabolas cross 0.09 eV up, which is the classical barrier to capture without light. Any error in HSE06's gap passes into these energies. This isn't the light of a transition within V's own d or f shells, which wasn't calculated. With so little relaxation the barrier can't be told from noise either. In our tests in GaN, this method's emission peaks were 0.15 to 0.9 eV too low.", "Where V has a partly filled d or f shell, its levels are less sure, since r²SCAN misplaces such a shell. That near the conduction-band bottom, and at so high a charge, (−2/−3) may not lie in the gap at all, given the error of the correction for the cell's size.", "These further numbers aren't settled. By r²SCAN's own states, at +3, +1, 0, −1, −2 and −3, (−1/−2) lies 0.10 eV inside the valence band, and the metastable (0/−1) lies 0.09 eV above the valence-band top. A carrier in a wide orbital is counted from its band edge there, and moves with it from r²SCAN to HSE06. The energy of so spread a hole depends on the cell. At its one k-point, the perfect crystal's highest filled level lies 0.45 eV below the valence-band top.", "Whether a charge more positive than −1 is stable isn't known, since that turns on an energy that this method can't give.", "These numbers aren't settled, and are only for information. With the Fermi level at the valence-band top, the formation energy came out at 3.40 eV at a charge of +3, 2.30 eV at +1, 1.16 eV or less at 0 and 1.16 eV or less at −1. A bound isn't a run's energy, but that of the next charge with a weakly bound carrier added.", "With the Fermi level less than 0.11 eV below the conduction-band bottom its energy is below zero, so it would form until it had pushed the Fermi level back."]}, "run_times": {"this_property": ["Our DFT code, r²SCAN single point (16 atoms, 45 k-points): 10 s on 4 vCPUs (AMD EPYC).", "Our DFT code, HSE06 single point with band energies, 2 runs (16 atoms, 72 k-points): 4.1 min (bands at 5 k-points) and 4.9 min (bands at 7 k-points) on 16 vCPUs (AMD EPYC).", "Our DFT code, r²SCAN single point with band energies (16 atoms, 96 k-points, bands at 4 k-points): 7 s on 16 vCPUs (AMD EPYC).", "Our DFT code, r²SCAN DFPT permittivity and Born charges with their ground state (16 atoms, 45 k-points): 2.4 min on 16 vCPUs (AMD EPYC).", "Our DFT code, r²SCAN DFPT Γ-point phonons with their ground state (16 atoms, 45 k-points): 44 s on 16 vCPUs (AMD EPYC).", "pydefect, finite-size charge corrections, 43 runs: 2 to 4 s each on 4 vCPUs (AMD EPYC), summing to 2.0 min.", "Its runs, timed or not, include those on the perfect crystal, and any on an element, but not those behind its hull of competing phases."]}}